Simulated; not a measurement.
{"formula": "CoP", "space_group": "Pnma", "property": "the elastic constants, and the bulk, shear and Young's moduli", "method": {"name": "small strains, starting from the crystal as relaxed in r²SCAN+rVV10", "program": "our DFT code", "run_in": "r²SCAN+rVV10", "as_run": ["Our DFT code strained the relaxed crystal, in r²SCAN+rVV10."], "in_general": "The cell is strained slightly along each independent direction, its atoms are relaxed, and the elastic constants are read from the stresses, in the ground state's own method and magnetic order. The moduli are Hill's means for a dense polycrystal at 0 K. They say how a perfect crystal gives at first, and nothing of when it yields or breaks. Our DFT code, VASP or ABINIT gives the forces and stresses, and our own scripts fit the constants to them. Outside our DFT code they also relax the atoms, and they correct VASP's stress for its cutoff."}, "notes": ["Our DFT code strained the relaxed crystal, in r²SCAN+rVV10."], "values": {"bulk_modulus_in_GPa": 205, "shear_modulus_in_GPa": 121, "Young's_modulus_in_GPa": 303}, "structure": {"cell": {"a": 4.993, "b": 3.251, "c": 5.53}, "sites": [["Co", "4c", -0.001, 0.25, 0.2008], ["P", "4c", 0.1919, 0.25, 0.5811]], "relaxed_in": "r²SCAN+rVV10", "starting_structure": "a measured one from the Crystallography Open Database"}, "notes_on_the_results": {"notes": ["Elastic constants in GPa (atoms relaxed under strains of about 2%, x along a and y in the plane of a and b): C₁₁ = 391, C₁₂ = 131, C₁₃ = 118, C₂₂ = 342, C₂₃ = 143, C₃₃ = 335, C₄₄ = 111, C₅₅ = 148, C₆₆ = 126.", "A polycrystal, by Hill's mean: bulk modulus 205 GPa, shear modulus 121 GPa, Young's modulus 303 GPa, Poisson's ratio 0.25."]}, "run_times": {"this_calculation": ["Our DFT code, r²SCAN+rVV10 relaxation in a fixed cell for the elastic constants, 7 runs (8 atoms, 3,528 k-points, spin-polarised): from 3.4 min (3 steps) to 9.9 min (6 steps) on 16 vCPUs, summing to 41 min."]}}